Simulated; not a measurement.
{"formula": "Cs2Li4SbAs", "space_group": "Pmm2", "property": "band gap", "method": {"name": "HSE06, without phonons or spin–orbit coupling, but for the values that name the coupling", "program": "dft", "known_error": "In our tests on 150 semiconductors to which it gave 1 to 4 eV, HSE06 missed the measured gap by 0.3 eV on average, and was up to about 1 eV too narrow in ionic ones."}, "notes": ["The change that spin–orbit coupling makes to the gap is from HSE06 made self-consistent with it."], "values": {"band_gap_eV": 1.31, "gap_type": "direct", "valence_top_at": "Γ", "conduction_bottom_at": "Γ", "least_direct_gap_eV": 1.31, "band_gap_with_spin_orbit_eV": 1.27, "least_direct_gap_with_spin_orbit_eV": 1.27}, "structure": {"cell": {"a": 4.631, "b": 7.238, "c": 6.887}, "sites": [["Cs", "1a", 0, 0, 0], ["Cs", "1d", 0.5, 0.5, 0.1928], ["Li", "2g", 0, 0.1766, 0.5054], ["Li", "2h", 0.5, 0.3015, 0.6626], ["Sb", "1b", 0, 0.5, 0.7265], ["As", "1c", 0.5, 0, 0.4583]], "relaxed_in": "r²SCAN+rVV10", "starting_structure": "a calculated one from the Open Quantum Materials Database"}, "ground_state": {"method": "r²SCAN+rVV10", "program": "dft", "energy_above_hull_meV_per_atom": 24, "band_gap_eV": 1.06, "band_gap_with_spin_orbit_eV": 1.03, "magnetic_order": "none"}, "run_times": {"this_property": ["HSE06 single point, 2 runs (8 atoms): 10 s (16 k-points) and 18 s (64 k-points) on 16 vCPUs (Intel Xeon).", "HSE06+SOC single point (8 atoms, 16 k-points): 39 s on 16 vCPUs (Intel Xeon).", "Together these used 18 vCPU-minutes."]}}